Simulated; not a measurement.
{"formula": "ScCoNi2C", "space_group": "P4/mmm", "property": "orbital make-up of the electronic states", "method": {"name": "r²SCAN, with Löwdin's projections of the states", "program": "our DFT code", "known_error": "In our tests on 61 crystals, our DFT code and VASP agreed within 0.05 eV on a centre and 1 point on a share nine times in ten, but another choice of orbitals often changes a share by 10 to 60% of itself, and typically moves a centre by 0.1 eV, or by 0.3 for an early metal's d and 0.7 for a metal's p."}, "notes": ["Our DFT code projects the states on free atoms' orbitals, made orthogonal by Löwdin's method, and our own script averages over energy, so counts and shares are approximate.", "A shell's centre is the mean energy of the middle 80% of its filled states, over all its element's atoms, and its marks are the means around their 10% and 90% points. Its count includes its share of the bonds, so a formally empty shell has one too.", "Energies are from the Fermi level, and states are counted down to −12 eV, or −17 for Sc 3d and C 2p. A shell may have gaps between its marks, so its centre is a mean and needn't be a level. Weight in a distant band can pull a mark far out, and the centre too.", "Densities of states are of both spins, and are converged to about 5%, except beside narrow peaks and in dips. Those at the Fermi level are averaged over about 0.1 eV, so beside a steep edge they take in its tail.", "The rest of the states lies in shells that aren't named, such as most elements' outer s, or in no orbital, as between the atoms. Most metals' empty p shells aren't projected on, so their neighbours' counts and shares take in part of that weight.", "The d shell of Sc is wide enough to take in part of the neighbours' states, so its weight in the filled states and at the Fermi level can be too high.", "The remaining notes are on the crystal's structure and ground state.", "r²SCAN puts the magnetic metals Cr, Fe and Co too low in energy beside many of their compounds, so one that has been made can seem unstable, most of all where that element is among its competing phases.", "r²SCAN can give a metal moments that are too large, or that the real one lacks, and can choose the wrong order."], "values": {"filled_shells": {"Sc 3d": {"electrons_per_atom": 1.9, "centre_eV": -2.78, "lower_mark_eV": -5.3, "upper_mark_eV": -0.9}, "Co 3d": {"electrons_per_atom": 7.7, "centre_eV": -2.56, "lower_mark_eV": -4.8, "upper_mark_eV": -1.0}, "Ni 3d": {"electrons_per_atom": 8.7, "centre_eV": -2.39, "lower_mark_eV": -4.3, "upper_mark_eV": -0.9}, "C 2p": {"electrons_per_atom": 3.7, "centre_eV": -5.48, "lower_mark_eV": -7.1, "upper_mark_eV": -1.7}}, "states_at_the_fermi_level_per_eV_per_atom": 0.38, "mean_states_per_eV_per_atom_in_ranges_from_the_fermi_level": {"−1.5 to 0 eV": 0.82, "−0.3 to 0 eV": 0.45, "0 to 0.3 eV": 0.33, "0 to 1.5 eV": 0.56}, "shares_at_the_fermi_level_percent": {"Ni 3d": 40, "Co 3d": 22, "C 2p": 14, "Sc 3d": 12, "the rest": 11}, "states_at_the_fermi_level_per_eV_per_atom_of_its_element": {"Sc 3d": 0.23, "Co 3d": 0.41, "Ni 3d": 0.38, "C 2p": 0.27}}, "structure": {"cell": {"a": 3.853, "c": 3.819}, "sites": [["Sc", "1a", 0, 0, 0], ["Co", "1c", 0.5, 0.5, 0], ["Ni", "2e", 0, 0.5, 0.5], ["C", "1d", 0.5, 0.5, 0.5]], "relaxed_in": "r²SCAN", "starting_structure": "a calculated one from the Alexandria database"}, "ground_state": {"method": "r²SCAN", "program": "our DFT code", "energy_above_hull_meV_per_atom": 83, "magnetic_order": "ferromagnetic"}, "notes_on_the_results": {"notes": ["Within 1.5 eV of the Fermi level the density of states, per eV and atom and averaged over about 0.1 eV, is highest (1.45) at the lower end of that range. Within 1.5 eV of the Fermi level it is lowest (0.32) at +0.20 eV."]}, "run_times": {"this_property": ["Our DFT code, r²SCAN single point with density of states (5 atoms, 9×9×9 k-mesh, 17×17×17 k-mesh for the density of states, spin-polarised): 25 s on 16 vCPUs (Intel Xeon)."]}}